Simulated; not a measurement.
{"formula": "GaAlN2", "space_group": "Pmc2_1", "property": "point defect", "of": {"defect": "O on N's site", "site": ["N", "2b", 0.5, 0.3404, 0.8712]}, "method": {"name": "r²SCAN supercell at one k-point, searched from several starting structures in PBEsol, corrected for its size, and set against HSE06's band edges", "program": "VASP 6.6.1, with our DFT code for the band edges and the permittivity, and pydefect 0.10.1 for the correction", "known_error": "Twenty donors' levels were 0.15 eV from measured ones on average, but the seven deeper than 0.1 eV were 0.4 off and the worst 1.4; formation energies were 0.5 eV off for Schottky and Frenkel pairs, nearly all in halides, and a like calculation of neutral oxygen vacancies was 0.8 eV off."}, "notes": ["The remaining notes are on the crystal's structure and ground state.", "The gap in r²SCAN is typically 20 to 30% too narrow, by our tests."], "caution": "Some of these results are doubtful; see the notes after them.", "structure": {"cell": {"a": 3.145, "b": 5.438, "c": 5.093}, "sites": [["Ga", "2a", 0, 0.1683, 0], ["Al", "2b", 0.5, 0.3342, 0.4995], ["N", "2a", 0, 0.1734, 0.385], ["N", "2b", 0.5, 0.3404, 0.8712]], "relaxed_in": "r²SCAN", "starting_structure": "an ordered model of a disordered alloy, made by putting other elements into a structure from the Materials Project or the Crystallography Open Database and relaxing it with the learned potential PET-OMat"}, "values": {"host_band_gap_eV": 4.38, "stable_charges": [1, 0], "further_charges_may_be_stable": true, "transition_levels": [{"charges": "+1/0", "above_valence_band_eV": null, "below_conduction_band_eV": null}], "formation_energy_with_fermi_level_at_valence_band_top_eV": {"+1": -1.86, "0": null, "-1": 6.57}, "formation_energy_with_fermi_level_in_mid_gap_eV": 0.32, "growth_for_these_energies": {"favours_the_defect": "most", "chemical_potentials_from_elements_at_0_K_eV": {"O": -4.21, "N": -1.31}, "in_equilibrium_with": ["elemental Ga", "solid GaN from the Materials Project", "solid Al₂O₃ from the Materials Project"]}, "unpaired_electrons": {"+1": 0, "0": 1}}, "ground_state": {"method": "r²SCAN", "program": "our DFT code", "energy_above_hull_meV_per_atom": 3, "magnetic_order": "none"}, "notes_on_the_results": {"notes": ["Charges from +1 to −1 were calculated, in a supercell of 64 atoms whose images lie 9.8 Å apart. There, at one mean-value k-point, away from Γ, VASP relaxed ten defect structures with PBEsol, and then, with r²SCAN, the best at each charge that the defect held. A relaxation stops, often at its first step in the second functional, once it is predicted to gain under 4 meV more in the first or 8 meV in the second, and that gain is counted. One that runs out of steps may have up to 50 meV left. The size correction (after Kumagai and Oba) uses a static permittivity of 8.6 to 9.7 by axis. Of two sites it is on the one that is lowest at a charge of +1, by 0.08 eV in PBEsol. Its other charges were started only there, and on another site its levels may differ.", "Aligned by the mean electrostatic potential, HSE06's valence-band top lies 0.62 eV below r²SCAN's, and its conduction-band bottom 0.20 eV above r²SCAN's, whose gap is 3.57 eV with the supercell's settings. Unless it is said below, a deep level stays put while those edges move, so its depth changes by that edge's shift.", "It isn't known whether the defect can turn negative.", "At a charge of +1, it has 2 Al at 1.92 Å and 2 Ga at 2.05 Å, where N had 2 Al at 1.89 Å and 2 Ga at 1.94 Å. At a charge of 0 the defect has the localised electron. 33% of its orbital is on one Ga, with 16% on one O and 18% in all on two N nearby. The Ga's 3 bonds to N, of 1.92 Å, lengthen by 0.06 Å, and its bond to O, of 2.04 Å, lengthens by 0.31 Å.", "At a charge of −1 it or the atoms near it can rearrange, but the best such structure that was found misses being stable by 0.01 eV where it comes nearest: it has 2 Al at 1.74 Å, where N had 2 Al at 1.89 Å and 2 Ga at 1.94 Å (of which 2 Ga are now 2.24 to 2.38 Å away), and lies 0.6 Å off the site.", "These energies put the crystal 3 meV per atom above its competing phases of other formulas, which is within the functional's error, so it is taken as level with them, which narrows the chemical potentials' range or fixes them.", "The following capture's numbers are only for information, and aren't settled, since the energy of one of its two charges isn't. At a charge of 0 the defect can capture a hole from the valence-band top, which frees 4.05 eV. The atoms then move, by 2.4 amu^½ Å in mass-weighted distance, and give 1.22 eV to phonons, so the emission peaks at 2.83 eV. Of that relaxation, 0.21 eV is the correction for the cell's size, mostly for the ions' polarisation beyond it. The motion and its forces are only those within the cell. By the forces that set off that motion, the phonons' mean energy is 58 meV, and so the Huang–Rhys factor is 21. That makes the band 0.62 eV wide at half its height in the cold, and 0.70 eV at 300 K. The two states' parabolas cross 1.6 eV up, which is the classical barrier to capture without light. Any error in HSE06's gap passes into these energies.", "At a charge of 0 the electron is loosely trapped. In our tests such ones came out up to 1.1 eV deeper than in HSE06, so that charge's energy and levels aren't settled.", "These numbers aren't settled, and are only for information. With the Fermi level at the valence-band top, the formation energy came out at 2.19 eV at a charge of 0. A localised carrier's energy is from an orbital of the distorted cell without it, and moves with its band edge from r²SCAN to HSE06. Counted from the valence-band top, the runs put the level (+1/0) at 4.05 eV.", "N₂ and O₂ are taken as no richer than at 1000 K and 1 bar, and all else is at 0 K. With the Fermi level less than 1.86 eV above the valence-band top its energy is below zero, so it would form until it had pushed the Fermi level back.", "Only the nearest neighbours are listed, so longer bonds may be left out. HSE06 often makes so wide a gap too narrow, by a few tenths of an eV or, in the widest, by over 2 eV, so levels may lie further from one edge or both than is given, and one just inside the true gap may be missed. The edges' error also passes into the formation energies of charged states, and of those with a shallow or localised carrier."]}, "run_times": {"this_property": ["Our DFT code, r²SCAN single point (8 atoms, 108 k-points): 5 s on 4 vCPUs (AMD EPYC).", "Our DFT code, HSE06 single point (8 atoms, 72 k-points): 9 s on 16 vCPUs (AMD EPYC).", "Our DFT code, r²SCAN single point with band energies (8 atoms, 250 k-points, bands at 4 k-points): 7 s on 4 vCPUs (AMD EPYC).", "Our DFT code, r²SCAN DFPT Γ-point phonons, permittivity and Born charges with their ground state (8 atoms, 108 k-points, further k-points of its own for the field's response): 10 s on 16 vCPUs (AMD EPYC).", "pydefect, finite-size charge corrections, 12 runs: 2 to 3 s each on 4 vCPUs (AMD EPYC), summing to 34 s.", "Its runs, timed or not, include those on the perfect crystal, and any on an element, but not those behind its hull of competing phases."]}}